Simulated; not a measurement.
{"formula": "Sr2RuPt3Ge4", "space_group": "P-4m2", "property": "electric field gradients and quadrupole couplings", "method": {"name": "r²SCAN", "program": "dft", "known_error": "These runs use's own PAW data, which differ from the ground state's."}, "notes": ["The gradients are for atoms at rest. Vzz is the tensor's principal value of largest size. A coupling is the size of eQVzz/h, for the isotope's tabulated quadrupole moment Q (Stone, IAEA, INDC(NDS)-0833, 2021). A site's number counts its element's sites in the structure's order.", "Spin–orbit coupling is left out, which can move the gradients at and beside Pt. In our tests it moved some heavy elements' by next to nothing, and Bi's in Bi₂Se₃ by over half."], "caution": "Some of these results are doubtful; see the notes after them.", "values": {"sites": {"Sr": {"Vzz_1e21_V_per_m2": 1.13, "asymmetry": 0.24, "isotope": "87Sr", "quadrupole_coupling_size_MHz": 8.31, "highest_NQR_line_MHz": 1.38}, "Ru": {"Vzz_1e21_V_per_m2": -1.47, "asymmetry": 0.0, "isotope": "101Ru", "quadrupole_coupling_size_MHz": 16.3, "highest_NQR_line_MHz": 4.89}, "Pt1": {"Vzz_1e21_V_per_m2": 14.3, "asymmetry": 0.0, "Vzz_axis": "along c"}, "Pt2": {"Vzz_1e21_V_per_m2": -7.56, "asymmetry": 0.21, "Vzz_axis": "along c (towards a neighbouring Ge)"}, "Ge1": {"Vzz_1e21_V_per_m2": -8.84, "asymmetry": 0.0, "isotope": "73Ge", "quadrupole_coupling_size_MHz": 41.9, "highest_NQR_line_MHz": 6.99}, "Ge2": {"Vzz_1e21_V_per_m2": -9.05, "asymmetry": 0.0, "isotope": "73Ge", "quadrupole_coupling_size_MHz": 42.9, "highest_NQR_line_MHz": 7.15}, "Ge3": {"Vzz_1e21_V_per_m2": 4.11, "asymmetry": 0.04, "isotope": "73Ge", "quadrupole_coupling_size_MHz": 19.5, "highest_NQR_line_MHz": 3.25}}}, "structure": {"cell": {"a": 4.305, "c": 10.409}, "sites": [["Sr", "2g", 0, 0.5, 0.2521], ["Ru", "1a", 0, 0, 0], ["Pt", "1b", 0.5, 0.5, 0], ["Pt", "2g", 0, 0.5, 0.6271], ["Ge", "1c", 0.5, 0.5, 0.5], ["Ge", "1d", 0, 0, 0.5], ["Ge", "2g", 0, 0.5, 0.8754]], "relaxed_in": "r²SCAN", "starting_structure": "a calculated one from the Alexandria database"}, "ground_state": {"method": "r²SCAN", "program": "dft", "energy_above_hull_meV_per_atom": 0, "magnetic_order": "none"}, "notes_on_the_results": {"notes": ["By Löwdin's projections in the DFT code, Pt1's d orbitals hold 8.96 electrons, and dxy + dx²−y² − (dxz + dyz)/2 − dz² is −0.14, with z along the axis of Vzz; Pt2's d orbitals hold 8.98 electrons, and dxy + dx²−y² − (dxz + dyz)/2 − dz² is −0.08, with z along the axis of Vzz. These counts move charge from anions to cations, so they compare only between sites with like neighbours, and to about 0.03 electron. A positive imbalance makes Vzz more positive, but uneven p orbitals, which aren't counted, often outweigh it.", "The gradient at Pt1 and Pt2 is what is left of large parts that cancel.", "At Sr, Ru, Ge1, Ge2 and Ge3, a coarser mesh of k-points may change the gradient by up to a quarter, or by 0.04 × 10²¹ V/m² where it is small.", "We haven't compared a gradient at Pt1 and Pt2 with measurement, so the known error doesn't cover it."]}, "run_times": {"this_property": ["r²SCAN single point with electric field gradients (10 atoms, 2,000 k-points): 1.9 min on 4 vCPUs (Intel Xeon).", "r²SCAN single point with electric field gradients on a coarser k-mesh as a check (10 atoms, 968 k-points): 1.8 min on 4 vCPUs (Intel Xeon).", "r²SCAN single point (10 atoms, 432 k-points): 42 s on 4 vCPUs (AMD EPYC).", "Together these used 17 vCPU-minutes."]}}